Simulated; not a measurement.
{"formula": "Li2BiPuO6", "space_group": "R-3", "property": "magnetic ground state among collinear orders", "method": {"name": "r²SCAN+U (U = 1 eV on Pu)", "program": "dft", "known_error": "Our tests don't give its error for the magnetic order of a compound of Np or Pu, and it can choose the wrong order, or give one to a crystal that really has none."}, "notes": ["The moments are spins alone, and a site's is that within a sphere whose radius is about 0.4 of its atom's shortest bond.", "The values with spin–orbit coupling rest on a further run, with no atom moved and the spins started along c. All the others leave it out. A small change in an actinide's spin doesn't show that the coupling matters little.", "The moments on plutonium are the spins alone, without the orbital moment, which opposes the spin and is usually as large or larger. The real moments on plutonium, and their order, may be quite different, or they may vanish.", "With spin–orbit coupling a gap in r²SCAN+U is usually too narrow, so it needn't be nearer the real one than the gap without."], "caution": "Some of these results are doubtful; see the notes after them.", "structure": {"cell": {"a": 5.328, "c": 15.763}, "sites": [["Li", "6c", 0, 0, 0.2008], ["Bi", "3a", 0, 0, 0], ["Pu", "3b", 0, 0, 0.5], ["O", "18f", 0.0134, 0.361, 0.2374]], "relaxed_in": "r²SCAN+U (U = 1 eV on Pu)", "starting_structure": "a calculated one from the Alexandria database"}, "values": {"magnetic_order": "antiferromagnetic", "kind_of_order_is_decided_in_this_method": true, "net_moment_μB_per_formula_unit": 0.0, "site_moments_μB": {"Pu": [1.32, -1.32], "O": [0.08, -0.08]}, "with_spin_orbit": {"sizes_of_spin_moments_μB": {"Pu": 1.2}}, "without_it_on_the_same_k_points": {"sizes_of_spin_moments_μB": {"Pu": 1.32}}, "list_of_orders": [{"order": "the ground state's order (spins opposed in none of the Pu–Pu pairs at 5.33 Å and all at 6.09 Å)", "energy_meV_per_magnetic_atom": -8.0}, {"order": "spins opposed in 2/3 of the Pu–Pu pairs at 5.33 Å and 1/3 at 6.09 Å", "energy_meV_per_magnetic_atom": -7.8}, {"order": "spins opposed in 2/3 of the Pu–Pu pairs at 5.33 Å and 2/3 at 6.09 Å", "energy_meV_per_magnetic_atom": -2.3}, {"order": "parallel spins", "energy_meV_per_magnetic_atom": 0}]}, "ground_state": {"method": "r²SCAN+U", "program": "dft", "energy_above_hull_meV_per_atom": 85}, "notes_on_the_results": {"notes": ["By their coarse meshes of k-points, the list's energies can be several meV off.", "Spins are parallel out to 5.33 Å, and opposed in all of the Pu–Pu pairs at 6.09 Å and in all at 8.09 Å. The spins form alternating (001) layers, 5.3 Å apart.", "This is the lowest state found from five collinear starts. The list's distances and energies, per Pu, are from rougher runs with fewer k-points, on the structure relaxed from parallel spins. With the full k-points, and relaxed only where that promised a gain, this state lies 7.9 meV per Pu below parallel spins. Relaxing this order promised next to no gain, so its structure is the one to which the parallel start relaxed. The list leaves out the state without moments, which lies at +960.", "The electrons with a U may settle in several states, and this is the lowest that a search found in this cell."]}}